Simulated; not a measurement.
{"formula": "LaCuGe2", "space_group": "Cmcm", "property": "surface energy and work function", "of": {"face": "(0 0 1)", "termination": "LaCuGe2, with LaCuGe2 at 2.13 Å beneath it as cut"}, "method": {"name": "r²SCAN on a slab", "program": "dft", "known_error": "In our r²SCAN tests, work functions were 0.2 eV too low on average and up to 0.7 (37 faces of 16 crystals), and five elements' mean surface energies within 21% of measurement; compounds' are untested."}, "notes": ["The surface stress is rough: in our test on one face of a metal, it went from 0.8 to 1.9 N/m with the mesh and the thickness.", "The cut breaks 15.9 La–Ge (3.24 to 3.27 Å), 10.6 La–Cu (3.31 Å), 5.3 Cu–Ge (2.47 Å) and 2.6 Ge–Ge (2.53 Å) bonds per nm², for the two new faces together.", "The slab is bare and stoichiometric. A learned potential (PET-OMat) chose its cut and starting positions, from which r²SCAN relaxed it. A reconstruction may have been missed, and no other thickness was tried."], "values": {"surface_energy_J_per_m2": 0.98, "work_function_eV": 3.75, "tensile_surface_stress_averaged_over_directions_N_per_m": 1.5, "outer_atoms_move_out_from_slab_middle_A": {"La": -0.11, "Cu": -0.14, "Ge": 0.0}}, "structure": {"cell": {"a": 4.398, "b": 17.166, "c": 4.267}, "sites": [["La", "4c", 0, 0.1068, 0.25], ["Cu", "4c", 0, 0.3211, 0.25], ["Ge", "4c", 0, 0.4603, 0.25], ["Ge", "4c", 0, 0.751, 0.25]], "relaxed_in": "r²SCAN", "starting_structure": "a calculated one from the Materials Project", "slab": {"atoms": 24, "thickness_A": 12.8, "surface_cell": {"a": 4.4, "b": 8.86, "gamma": 75.6}}}, "ground_state": {"method": "r²SCAN", "program": "dft", "energy_above_hull_meV_per_atom": 0, "magnetic_order": "none"}, "run_times": {"this_property": ["The learned potential PET-OMat, first guess at the structure, which DFT may not use (8 atoms): 13 s on 4 vCPUs (Intel Xeon).", "The learned potential PET-OMat, screening and relaxations of candidate slabs, 3 runs (at most 112 atoms): from 22 s (1 face) to 2.1 min (13 faces) on 16 vCPUs (AMD EPYC), summing to 3.1 min.", "r²SCAN relaxation in a fixed cell, 3 runs (cell with vacuum): from 4.1 min (24 atoms, 45 k-points, 4 steps) to 9.9 min (32 atoms, 24 k-points, 6 steps) on 16 vCPUs, summing to 19 min.", "r²SCAN single point, 6 runs: from 34 s (8 atoms, 1,352 k-points) to 2.7 min (32 atoms, 54 k-points, cell with vacuum) on 16 vCPUs, summing to 9.1 min.", "Together these used 8.2 vCPU-hours.", "These runs were for 3 cuts of its faces together."]}}